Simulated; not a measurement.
{"formula": "Ba2Pt3RhO12", "space_group": "R-3m", "property": "magnetocrystalline anisotropy and orbital moments", "method": {"name": "r²SCAN with spin–orbit coupling, by second variation with a local stand-in for r²SCAN's exchange–correlation kernel in the spins' response", "program": "dft", "known_error": "On 20 ferromagnetic metals in our tests, given their measured structures and orders, it had the measured easy direction for 15 and the anisotropy constant within a factor of two for 10, but another order can reverse its sign."}, "notes": ["These values belong to the calculated collinear order, which may well not be the real one, and another order would have others.", "The finest k-mesh has 1,568 points, with 140 empty bands and a smearing of 0.1 eV.", "An element's sites are numbered as they come in the structure.", "The remaining notes are on the crystal's structure and ground state.", "Without a U, r²SCAN can turn an insulating oxide or halide with moments into a metal.", "The magnetic orders were compared without spin–orbit coupling, which is strong on Pt and Rh, and can change which is lowest.", "r²SCAN can give a metal moments that are too large, or that the real one lacks, and can choose the wrong order."], "caution": "The crystal's structure or ground state is in some doubt; see the notes after the results.", "structure": {"cell": {"a": 7.032, "c": 17.333}, "sites": [["Ba", "6c", 0, 0, 0.3707], ["Pt", "9d", 0.5, 0, 0.5], ["Rh", "3a", 0, 0, 0], ["O", "18h", 0.1391, 0.8609, 0.1967], ["O", "18h", 0.1379, 0.8621, 0.9445]], "relaxed_in": "r²SCAN", "starting_structure": "a calculated one from the Alexandria database"}, "values": {"anisotropy_constant_MJ_per_m3": null}, "ground_state": {"method": "r²SCAN", "program": "dft", "energy_above_hull_meV_per_atom": 65, "magnetic_order": "ferromagnetic"}, "notes_on_the_results": {"notes": ["None of the figures below is given as a value, since it is an oxide or a halide that comes out as a metal, which is often false and then spoils the anisotropy.", "Spin–orbit coupling is added to the collinear state by second variation. In r²SCAN the spin moments within atomic spheres are Pt 0.32, Rh 0.79, O1 0.19, O2 0.22 μB. The net spin moment gives μ₀M = 0.24 T. The magnetic atoms are taken to be those of Rh.", "The easy axis comes out as c. Spins at right angles to it, along a, cost 7.66 meV per magnetic atom more, so K = 4.96 MJ/m³, to within about 0.06 from the k-points and their smearing.", "Orbital moments within atomic spheres, in second variation, with the spins along c and then along a, and positive where parallel to the atom's spin: Pt 0.054 and 0.084; Rh 0.028 and 0.064; O1 0.009 and 0.020; O2 0.017 and 0.011 μB.", "The remaining notes are on the crystal's structure and ground state.", "The Rh ions lie on a symmetry axis and, by a rough count from the net moment, may have their d level partly filled, and no run started from a Jahn–Teller distortion that alternates from ion to ion. So r²SCAN could have missed a gap that needs such a distortion, or an order of the orbitals or charges.", "Spin–orbit coupling takes the ground state's density of states at the Fermi level from 0.26 to 0.44 per eV per atom."]}, "run_times": {"this_property": ["r²SCAN single point with force-theorem magnetic anisotropy, 2 runs (18 atoms, 196 k-points, spin-polarised): 46 s and 1.9 min (1,568-point k-mesh for the non-self-consistent bands) on 16 vCPUs (AMD EPYC).", "pymatgen, Ewald sums of magnetic dipoles: 1 s on 4 vCPUs (AMD EPYC).", "Together these used 42 vCPU-minutes."]}}